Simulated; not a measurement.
{"formula": "Hf2FeCo", "space_group": "P4/mmm", "property": "plasma frequency and Fermi velocity", "method": {"name": "r²SCAN", "program": "The DFT code and BoltzTraP2 26.3.1", "known_error": "In our tests on 28 metals, its plasma frequencies missed the measured ones by 13% in the median and were mostly too high, most of all in the magnets Fe and FeSn, at 1.7 and 2.6 times the measured."}, "notes": ["BoltzTraP2 interpolated the bands from 726 irreducible k-points. The sums over the Fermi surface are at 300 K, without spin–orbit coupling. The plasma frequency is Drude's, unscreened. All electrons are taken to have one mean free path λ, which isn't calculated. Correlations that make electrons heavier are left out.", "These are the figures of the magnetic order that is given, and can change much with that order.", "The remaining notes are on the crystal's structure and ground state.", "r²SCAN puts the magnetic metals Cr, Fe and Co too low in energy beside many of their compounds, so one that has been made can seem unstable, most of all where that element is among its competing phases.", "r²SCAN can give a metal moments that are too large, or that the real one lacks, and can choose the wrong order."], "structure": {"cell": {"a": 3.152, "c": 6.315}, "sites": [["Hf", "2g", 0, 0, 0.2465], ["Fe", "1c", 0.5, 0.5, 0], ["Co", "1d", 0.5, 0.5, 0.5]], "relaxed_in": "r²SCAN", "starting_structure": "a calculated one from the Alexandria database"}, "values": {"plasma_frequency_eV": 4.77, "rms_fermi_velocity_1e5_m_per_s": 5.73, "resistivity_times_mean_free_path_1e-16_ohm_m2": 12.6, "lowest_plasma_frequency_eV": 4.64, "highest_plasma_frequency_eV": 4.84, "resistivity_times_mean_free_path_along_best_axis_1e-16_ohm_m2": 12.0, "resistivity_times_mean_free_path_along_worst_axis_1e-16_ohm_m2": 13.9, "spin_polarisation_of_current_percent": 60}, "ground_state": {"method": "r²SCAN", "program": "dft", "energy_above_hull_meV_per_atom": 29, "magnetic_order": "ferromagnetic"}, "notes_on_the_results": {"notes": ["The plasma frequency is 4.84 eV in the ab plane and 4.64 along c, with a root mean square of 4.77.", "The resistivity times λ is 12.0 × 10⁻¹⁶ Ω m² in the ab plane and 13.9 along c, with a harmonic mean of 12.6.", "The mean plasma frequency is 4.27 eV for the majority spin and 2.14 eV for the minority spin, which add in squares. In these sums the two spins have 0.32 and 0.10 states per eV and atom, with root-mean-square velocities of 5.85 and 5.31 × 10⁵ m/s. With one relaxation time, the current's spin polarisation is 60%, in favour of the majority spin.", "The remaining notes are on the crystal's structure and ground state.", "Another structure of this formula, one built by analogy with a form of Hf₂FeRh, in space group Fm-3m, lies 5 meV per atom below the crystal."]}, "run_times": {"this_property": ["r²SCAN single point with band energies, 5 runs (4 atoms, 3,456 k-points, spin-polarised): from 21 s (bands at 126 k-points) to 31 s (bands at 288 k-points) on 16 vCPUs (AMD EPYC), summing to 2.1 min.", "BoltzTraP2, band interpolation and Boltzmann transport, 3 runs (4 atoms, 8 bands): from 10 s (126 irreducible k-points) to 12 s (726 irreducible k-points) on 4 vCPUs (AMD EPYC), summing to 32 s.", "Together these used 35 vCPU-minutes."]}}